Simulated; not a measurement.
{"property": "formation energy and charge levels of a defect in a 2D semiconductor or insulator", "host": "monolayer PtSe₂ (1T)", "formula": "PtSe2", "defect": "Ir on a site of Pt", "symbol": "Ir_Pt", "series": ["Atoms on a site of Pt, in monolayer PtSe₂, with what is put in changing", "Monolayers with Ir on the site of a cation, with the host changing"], "method": "Plane-wave PAW DFT in our DFT code, on a free-standing monolayer that repeats only in its plane, with no symmetry and no vibrations. r²SCAN+rVV10 made 57 rough relaxations in a cell of 36 sites at one k-point, from different sites, remade bonds, random moves and net spins, and from the lowest neutral shapes among 120 relaxations in the learned potential PET-MAD and in another. r²SCAN+rVV10 relaxed the lowest few at each charge in the main cell of 75 sites at Γ, and HSE06, which has no dispersion here, relaxed the lowest few of those, and each charge's shape at the next. r²SCAN+rVV10 also tried HSE06's lowest. rev-vdW-DF2 relaxed only r²SCAN+rVV10's lowest, or failing that HSE06's. Each of these three functionals has its own lattice, which is held. Forces were brought under 0.025 eV/Å. The charges from −2 to +2 were tried. The screened hybrid is a single point on HSE06's structure. It is r²SCAN with a share of exact exchange that follows the sheet's calculated screening, from 6% at short range to 100% at long range. Spin–orbit coupling is only in the values that name it, which are single points with any moment along the normal. Each listed charge's lowest state in the main cell was tested by our DFT code's search for lower electronic states. A charged cell is corrected to a lone defect by our own form of the dielectric-slab correction (after Komsa and others, Phys. Rev. X 4, 031044), with r²SCAN+rVV10's static polarisabilities and the far atoms' potentials.", "lab_check_and_known_error": "This kind missed its lab check for levels, sites and ionisation energies, and passed it for the type of doping. The levels were measured by tunnelling in Mo and W dichalcogenides on substrates, while these sheets are free, and are themselves uncertain by 0.1 to 0.35 eV. With spin–orbit shifts added, HSE06's one-electron levels missed 21 measured depths by 0.30 eV on average (14% of the gap, against a mark of 10%), mostly by being shallower, and ordered 87% of clearly different pairs rightly. Its charge transition levels missed 12 by 0.29 eV (15%), the screened hybrid's by 0.27 (14%), and both ordered only 55% rightly. HSE06 had the measured type of doping in 24 of 26 cases, and the site, shape or spin in 10 of 14, some of them measured on thicker crystals, and two hosts' ionisation energies missed by 3% on average. Before doubtful measurements were set aside those were 25 of 29, 10 of 15 and, for three hosts, 6%. No formation energy was checked against a measurement. In r²SCAN+rVV10, and mostly in Mo and W dichalcogenides, a cell about twice as large moved formation energies and levels by 0.02 eV on average (under 1% of the mean energy or gap), though a shallow carrier's can move by 0.2. In that functional VASP repeated 49 formation energies to 0.02 eV on average (0.7% of their mean size), and 99 levels to under 0.01 eV (0.3% of the gap). In 59 cases from across this kind, a search with three times the starts found an HSE06 state that was over 0.1 eV lower (4% of a typical gap) at 10 of 195 charges, by up to 0.85 eV, though at none in a Mo or W dichalcogenide.", "definitions": "A defect counts as named while its guests stay near their sites and no other atom leaves its own by most of a bond. Other defects of the same atoms, such as swaps, weren't searched in full. Charge transition levels are thermodynamic, between the lowest shapes and spins found at each charge, and include the weakly screened energy of charging a sheet in vacuum. Of the band gaps, only the screened hybrid's and G₀W₀'s have that energy too, so a level just beyond another method's edge (a negative depth) can be inside a free sheet's gap. The screened hybrid's depths can be a few tenths of an eV too large, as its gap is mostly wider than G₀W₀'s and lacks spin–orbit coupling. A substrate or a dielectric would narrow the gap, and make donors and acceptors shallower. A carrier spreads over the cell if its mean weight on the outer half of the atoms is over 60% of that on all. A charge that is only such a carrier isn't counted, and a method that doesn't hold a charge has no value for its levels. A defect that is positive at mid-gap acts as a donor, and one that is negative as an acceptor, while a neutral one may still be a deep trap. There two charges are given where a level lies within 0.1 eV, and a neutral defect's spread carrier counts as given up. The screening length is 2π times the in-plane polarisability. One-electron levels are Kohn–Sham eigenvalues above that method's valence band, aligned by the far atoms with no charge correction. They're among the ten bands on either side of the last filled one, less those that spread over the cell. Without spin or spin–orbit coupling each holds two electrons. HSE06's solid reservoirs have r²SCAN+rVV10's cells, which are scaled to its own minimum unless they hold layers, chains or molecules. In a limit that is rich in one of the host's elements, the monolayer sets the other's, and no further compound is considered. A method in which the monolayer is unstable against its elements has no such limits. Heights count from the bent sheet, and nearest atoms are in Å from the defect's middle, with z along the normal. Moments are Hirshfeld's. A small v is a vacancy.", "notes": ["HSE06 suits metals poorly, so its formation energies that rest on metallic Pt are less sure, though the levels don't rest on that. In HSE06, r²SCAN+rVV10 and rev-vdW-DF2 that metal has a cohesion of about 4.9, 6.1 and 5.9 eV an atom.", "HSE06 suits metals poorly, so its formation energies that rest on metallic Ir are less sure, though the levels don't rest on that. In HSE06, r²SCAN+rVV10 and rev-vdW-DF2 that metal has a cohesion of about 6.4, 7.6 and 7.7 eV an atom.", "Ir_Pt(+1) is counted, in r²SCAN+rVV10 and the runs that start from it, with a net spin of 2 μB (but nearer 0 with spin–orbit coupling, where it's free).", "Ir_Pt(+1) has another spin within 0.05 eV in HSE06, so its spin is undecided.", "At the charge +2, r²SCAN+rVV10 didn't hold a further hole at the defect.", "At the charge -2, r²SCAN+rVV10 didn't hold a further electron at the defect.", "In the screened hybrid the charge +1 is stable over less than 0.15 eV, which is within the method's error."], "host_values": {"lattice_constants_Å": {"HSE06": [3.692], "r²SCAN+rVV10": [3.684], "rev-vdW-DF2": [3.719]}, "bonds_in_HSE06_Å": {"Pt–Se": [2.5]}, "band_gap_eV": {"HSE06": 1.98, "screened hybrid": 2.47, "r²SCAN+rVV10": 1.57, "rev-vdW-DF2": 1.3, "r²SCAN+rVV10 with spin–orbit coupling": 1.4, "G₀W₀ from r²SCAN, on HSE06's structure": 2.35}, "valence_band_from_the_vacuum_eV": {"HSE06": -6.13, "screened hybrid": -6.44, "r²SCAN+rVV10": -5.95, "rev-vdW-DF2": -5.86, "r²SCAN+rVV10 with spin–orbit coupling": -5.75}, "static_screening_length_in_r²SCAN+rVV10_Å": 45.9, "formation_energy_eV_per_formula_unit": {"HSE06": -1.55, "r²SCAN+rVV10": -1.06, "rev-vdW-DF2": -0.88}}, "formation_energy_when_neutral_eV": {"from fcc Ir and fcc Pt": {"HSE06": 0.91, "r²SCAN+rVV10": 0.91, "rev-vdW-DF2": 0.89}, "on the two limits": "They are lower bounds, since a guest's own compounds with the host's elements may form first, which can raise them by several eV.", "Pt-rich, with Ir from fcc Ir": {"HSE06": 0.91, "r²SCAN+rVV10": 0.91, "rev-vdW-DF2": 0.89}, "Se-rich, with Ir from fcc Ir": {"HSE06": -0.64, "r²SCAN+rVV10": -0.16, "rev-vdW-DF2": 0.02}}, "charge_with_the_Fermi_level_at_mid_gap": {"HSE06": "-1", "screened hybrid": "-1", "r²SCAN+rVV10": "-1", "rev-vdW-DF2": "-1"}, "charges_stable_within_the_gap": {"HSE06": [0, -1], "screened hybrid": [1, 0, -1]}, "charge_transition_levels": [{"transition": "(+1/0)", "caution": "Some of these results are doubtful; see the notes after them.", "from_the_vacuum_eV": {"HSE06": -6.33, "screened hybrid": -6.3, "r²SCAN+rVV10": -6.19, "rev-vdW-DF2": -6.11, "r²SCAN+rVV10 with spin–orbit coupling": -6.05}, "above_the_valence_band_eV": {"HSE06": -0.2, "screened hybrid": 0.14, "r²SCAN+rVV10": -0.24, "rev-vdW-DF2": -0.25, "r²SCAN+rVV10 with spin–orbit coupling": -0.3}, "below_the_conduction_band_eV": {"HSE06": 2.18, "screened hybrid": 2.34, "r²SCAN+rVV10": 1.81, "rev-vdW-DF2": 1.55, "r²SCAN+rVV10 with spin–orbit coupling": 1.7}, "notes_on_the_results": {"caution": ["At the charge +1, r²SCAN+rVV10 has another shape or spin than HSE06, and rev-vdW-DF2 starts from that."]}}, {"transition": "(0/-1)", "from_the_vacuum_eV": {"HSE06": -5.53, "screened hybrid": -5.46, "r²SCAN+rVV10": -5.38, "rev-vdW-DF2": -5.34, "r²SCAN+rVV10 with spin–orbit coupling": -5.27}, "above_the_valence_band_eV": {"HSE06": 0.6, "screened hybrid": 0.98, "r²SCAN+rVV10": 0.57, "rev-vdW-DF2": 0.52, "r²SCAN+rVV10 with spin–orbit coupling": 0.48}, "below_the_conduction_band_eV": {"HSE06": 1.38, "screened hybrid": 1.49, "r²SCAN+rVV10": 1.0, "rev-vdW-DF2": 0.78, "r²SCAN+rVV10 with spin–orbit coupling": 0.91}}], "agreement_of_the_methods": "HSE06, r²SCAN+rVV10 and rev-vdW-DF2 agree on the sign of the formation energy from the elements, and span 0.02 eV, or 2% of the largest. HSE06, screened hybrid, r²SCAN+rVV10 and rev-vdW-DF2 agree on its charge at mid-gap. From the vacuum, the 4 functionals' (+1/0) levels span 0.22 eV, or 11% of HSE06's gap. From the vacuum, the 4 functionals' (0/-1) levels span 0.19 eV, or 10% of HSE06's gap.", "states": [{"charge": 1, "method": "HSE06", "net_spin_μB": 0, "structure": "One Ir lies 0.27 Å sideways from a site of Pt, with 6 Se at 2.43 (×2), 2.51 (×2) and 2.56 (×2) Å and 1 Pt at 3.21 Å.", "Bader_charges_e": ["Ir +0.25"], "one_electron_levels_in_the_gap_eV": {"HSE06": ["0.58: empty, 62% on Se, 23% on Ir, 15% on Pt", "1.69: empty, 64% on Se, 33% on Pt"], "r²SCAN+rVV10 with spin–orbit coupling": ["0.07 (×2): empty"]}, "charge_correction_eV": 0.74, "nearest_atoms": ["Ir 0.00 0.00 0.00", "Se 1.98 1.02 -1.25", "Se 1.98 -1.02 1.25", "Se -1.52 -1.21 1.46", "Se -1.52 1.21 -1.46", "Se 0.16 2.15 1.29", "Se 0.16 -2.15 -1.29", "Pt -3.21 0.00 0.00", "Pt 3.88 0.00 0.00", "Pt -1.59 -3.27 0.08", "Pt -1.59 3.27 -0.08", "Pt 2.06 3.18 -0.01", "Pt 2.06 -3.18 0.00"], "next_states_found": [{"higher_by_eV": {"HSE06": 0.03}, "net_spin_μB": 2, "structure": "One Ir lies 0.07 Å along the normal and 0.19 Å sideways from a site of Pt, with 6 Se at 2.43, 2.50 (×4) and 2.57 Å."}, {"higher_by_eV": {"HSE06": 0.06}, "net_spin_μB": 0, "structure": "One Ir lies 0.15 Å along the normal and 0.16 Å sideways from a site of Pt, with 6 Se at 2.42, 2.47 (×2), 2.51 (×2) and 2.58 Å. Its moments are opposed (a broken-symmetry state), so this isn't a true gap between multiplets."}]}, {"charge": 0, "method": "HSE06", "net_spin_μB": 1, "structure": "One Ir lies 0.12 Å sideways from a site of Pt, with 6 Se at 2.46 (×2), 2.50 (×2) and 2.52 (×2) Å.", "largest_moments_μB": ["Ir 0.35", "Se 0.11", "Se 0.11", "Se 0.06", "Se 0.06", "Se 0.05"], "Bader_charges_e": ["Ir +0.30"], "one_electron_levels_in_the_gap_eV": {"HSE06": ["0.62: down, empty, 56% on Se, 30% on Ir, 14% on Pt"], "r²SCAN+rVV10 with spin–orbit coupling": ["0.05: filled", "0.20: empty"]}, "nearest_atoms": ["Ir 0.00 0.00 0.00", "Se 1.91 1.04 -1.27", "Se 1.91 -1.04 1.27", "Se -1.71 -1.13 1.37", "Se -1.71 1.13 -1.37", "Se 0.06 2.14 1.29", "Se 0.06 -2.14 -1.29", "Pt -3.51 0.00 0.00", "Pt 3.78 0.00 0.00", "Pt -1.74 3.23 -0.03", "Pt -1.74 -3.23 0.03", "Pt 1.94 -3.19 0.00", "Pt 1.94 3.19 0.00"]}, {"charge": -1, "method": "HSE06", "net_spin_μB": 0, "structure": "One Ir lies on a site of Pt, with 6 Se at 2.49 Å.", "Bader_charges_e": ["Ir +0.26"], "one_electron_levels_in_the_gap_eV": {"HSE06": ["0.05 (×2): filled, 62% on Se, 23% on Ir, 15% on Pt"], "r²SCAN+rVV10 with spin–orbit coupling": ["0.11 (×2): filled", "0.29 (×2): filled"]}, "charge_correction_eV": 0.76, "nearest_atoms": ["Ir 0.00 0.00 0.00", "Se 0.00 2.13 1.28", "Se 1.84 -1.06 1.29", "Se 0.00 -2.13 -1.29", "Se 1.84 1.06 -1.29", "Se -1.84 -1.06 1.29", "Se -1.84 1.06 -1.29", "Pt 1.85 -3.20 0.00", "Pt 3.69 0.00 0.00", "Pt -1.85 -3.20 0.00", "Pt -3.69 0.00 0.00", "Pt -1.85 3.20 0.00", "Pt 1.85 3.20 0.00"]}], "run_times": ["r²SCAN+rVV10 single point in our DFT code (36 atoms): 16 s on 4 vCPUs (AMD EPYC).", "r²SCAN+rVV10 rough relaxations of the search, up to eight in turn, in our DFT code, 16 runs (36 atoms): 55 to 1,187 s each on 4 vCPUs (AMD EPYC, Intel Xeon).", "relaxations with a learned potential, and not DFT (36 atoms): 8 s on one shared H100.", "relaxations with the learned potential PET-MAD, and not DFT (36 atoms): 47 s on 16 vCPUs (Intel Xeon).", "r²SCAN+rVV10 single point in our DFT code, 5 runs (75 atoms): 33 to 119 s each on 16 vCPUs (AMD EPYC).", "r²SCAN+rVV10 relaxation in our DFT code, 7 runs (75 atoms): 65 to 782 s each on 16 vCPUs (AMD EPYC, Intel Xeon).", "HSE06 single point in our DFT code (75 atoms): 15 s on one H200.", "HSE06 relaxation in our DFT code, 4 runs (75 atoms): 11 to 23 s each on one H200.", "HSE06 relaxation in our DFT code, 5 runs (75 atoms): 12 to 28 s each on one H100.", "HSE06 search for a lower electronic state in our DFT code, 2 runs (75 atoms): 26 to 42 s each on one H200.", "HSE06 search for a lower electronic state in our DFT code (75 atoms): 377 s on 32 vCPUs (AMD EPYC).", "r²SCAN+rVV10 search for a lower electronic state in our DFT code, 4 runs (75 atoms): 175 to 573 s each on 16 vCPUs (AMD EPYC).", "screened hybrid single point in our DFT code (75 atoms): 23 s on one H200.", "screened hybrid single point with a search for a lower electronic state in our DFT code, 2 runs (75 atoms): 43 to 58 s each on one H200.", "rev-vdW-DF2 single point in our DFT code (75 atoms): 21 s on 16 vCPUs (AMD EPYC).", "rev-vdW-DF2 relaxation with a search for a lower electronic state in our DFT code, 3 runs (75 atoms): 50 to 161 s each on 16 vCPUs (AMD EPYC).", "r²SCAN+rVV10 spin–orbit single point in our DFT code (75 atoms): 12 s on one H100.", "r²SCAN+rVV10 spin–orbit single point with a search for a lower electronic state in our DFT code, 3 runs (75 atoms): 18 to 38 s each on one H100.", "screened hybrid single point with a search for a lower electronic state in our DFT code (75 atoms): 93 s on one H100.", "HSE06 search for a lower electronic state in our DFT code (75 atoms): 32 s on one H100."]}